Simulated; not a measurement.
{"material": "amorphous SiO₂/largely crystalline HfO₂ with an oxide layer of 75% Y and 25% Ga", "family": "dipole layers between amorphous silica and largely crystalline hafnia", "design": {"dopant": "Ga", "codopant": "Y", "share": 75}, "added_cations_1e14_per_cm2": {"Ga": 1.81, "Y": 5.44}, "method": "Learned potentials made this structure. NEP89 quenched the two films, and PET-MAD relaxed them, and then, with every mass set to 25 u, melted the middle of the stack at 5000 K, held it at 3200 K for 4.5 ps, cooled it to 1400 K in 9 ps and then to 100 K, and relaxed it. r²SCAN at 500 eV (PAW, Γ point, dipole correction) then relaxed it for up to 12 steps, towards 0.12 eV/Å. Atoms tagged 0 stayed where the potentials put them, and those tagged 2 moved as one body. The undoped stacks' and crystalline oxides' values were calculated beforehand in the DFT code, with the same PAW files. A threshold shift is the vacuum step of a blank, which is the same stack with a layer of HfO₂, less this stack's.", "check_against_measurements": "This method missed its check: for six elements, differences between mean shifts were 0.32 V off, where 0.25 was allowed and predicting no change gives 0.44. That supports a large change's direction, and not its size. The other quantities are unchecked. No measured shift was compared for Ga. Measured with Y alone, in other stacks: −0.14 V for 0.1 nm of its oxide, and −0.22 V for 0.7 nm (Zheng et al., IEEE Transactions on Electron Devices, 2022).", "limits": "There is no silicon channel, gate metal or fixed charge, and the layer was put at the interface by hand. The potentials have no explicit long-range electrostatics. PET-MAD's energies favour large dipoles more than r²SCAN's do, so it probably exaggerates differences between layers. The slab's free faces can set its gap. The melt's height is fixed by an assumed volume for each oxide, which the added thickness mostly repeats.", "note": "This is one small glass. Its step scatters from glass to glass by 0.6 to 1.2 V, depending on the layer, so only the mean of many is a prediction. A state's shares are as the DFT code divides it among the atoms, and another division would give other shares.", "zero_of_the_shifts": "The blank only adds HfO₂ to HfO₂, which should shift nothing, yet its vacuum step lies 0.26 ± 0.05 V from that of the stack with no layer, for an unknown cause. So the zero of these shifts is unsure by about that much, and those from the blank were mostly more negative than the measured ones. This layer's mean shift is negative from the blank and positive from the stack with no layer, so the calculation doesn't show which way it moves a threshold.", "threshold_shift_of_all_cells_V": {"mean": -0.229, "standard_error": 0.067, "cells": 128, "mean_from_the_stack_with_no_layer": 0.036}, "r2SCAN": {"vacuum_step_hafnia_less_silica_eV": -1.233, "slab_gap_eV": 3.635, "highest_filled_state_shares": {"O": 0.95, "Si": 0.0, "Hf": 0.05, "Y": 0.0, "Ga": 0.0}, "lowest_empty_state_shares": {"O": 0.51, "Si": 0.0, "Hf": 0.49, "Y": 0.0, "Ga": 0.0}, "threshold_shift_V": -0.442, "largest_force_left_eV_per_angstrom": 0.091, "dopants": {"Ga": {"effective_coordination_number": 3.94, "oxygen_bond_angstrom": 1.848, "share_of_its_oxygens_on_Si": 0.33, "share_of_its_oxygens_on_Hf": 0.17}, "Y": {"effective_coordination_number": 5.54, "oxygen_bond_angstrom": 2.28, "share_of_its_oxygens_on_Si": 0.38, "share_of_its_oxygens_on_Hf": 0.5}}, "Si_O_Si_bridges": 44, "oxygens_on_one_Si": 8, "O_O_bonds": 0}, "structure_from_the_learned_potentials": {"cell_angstrom": [10.5, 10.5, 29.0], "elements": "O O O Si O O O Si Si Si O O O O Si O O O O O O O O O O Si Si O O O Si Si O Si O O Si O O O Si Si Si O Si O O Si O O O O O O O O Si O Si O O Si Si O Si O Si Si O Si O O O Hf O O Hf O O Hf O O O Hf O O Hf Hf Hf O O Hf Hf O O O Hf Hf O O O O O O O Hf O Hf Hf Hf O O O O O O O Hf O O Hf O O Hf O Hf O O O Hf Hf O Hf O O O O O O O O Hf Hf O Y Ga O O O Y Y O O O Ga O O Y O O Y O Y O", "tags": "10011101101011011000001010011010111000100000101001110010001011000011011122122111111212222111221121222212211112121222111122112111111121211222212111111111111111111111", "positions_angstrom": [[8.742, 9.54, 11.794], [8.244, 7.063, 5.068], [1.873, 1.411, 6.887], [1.534, 0.251, 13.547], [4.284, 6.002, 11.745], [2.297, 6.276, 10.098], [1.326, 9.439, 7.156], [7.788, 5.685, 11.141], [0.178, 3.12, 9.3], [7.905, 9.722, 8.363], [8.441, 2.678, 12.838], [9.821, 8.393, 6.346], [3.394, 8.911, 11.714], [2.007, 0.595, 12.007], [4.308, 3.884, 6.276], [0.74, 8.929, 11.5], [6.157, 9.311, 12.208], [9.495, 9.501, 8.693], [7.973, 9.884, 5.153], [5.726, 4.216, 5.553], [7.394, 2.097, 5.42], [3.8, 10.243, 7.381], [10.448, 10.36, 13.582], [7.485, 3.846, 7.47], [7.526, 5.605, 9.531], [7.238, 3.66, 5.857], [0.405, 1.994, 6.636], [0.249, 3.464, 13.458], [6.577, 4.75, 11.771], [1.698, 5.361, 7.623], [3.199, 8.284, 13.211], [2.68, 9.256, 8.004], [1.827, 3.409, 9.228], [2.119, 9.705, 11.096], [10.35, 2.694, 10.853], [7.784, 0.582, 7.482], [1.443, 4.853, 6.092], [3.001, 4.612, 5.582], [4.686, 3.569, 12.946], [8.394, 4.509, 5.078], [8.338, 4.94, 8.327], [3.43, 1.327, 7.277], [1.965, 6.646, 8.562], [0.536, 7.417, 8.619], [7.358, 8.885, 11.274], [4.382, 4.26, 7.88], [9.655, 4.35, 9.116], [0.031, 8.687, 7.749], [7.431, 8.528, 7.325], [2.328, 9.795, 9.517], [2.376, 9.444, 14.05], [7.624, 7.254, 11.425], [0.649, 3.451, 6.0], [0.347, 5.81, 5.289], [7.118, 9.478, 9.755], [4.195, 2.248, 6.189], [9.213, 5.822, 5.604], [9.158, 5.789, 7.231], [4.947, 4.537, 11.674], [9.852, 1.128, 5.756], [2.173, 7.035, 12.852], [10.028, 9.06, 12.597], [8.248, 0.815, 5.929], [3.086, 7.684, 7.944], [8.273, 8.459, 5.909], [10.147, 2.132, 8.032], [2.65, 5.968, 11.658], [3.497, 3.442, 9.07], [3.798, 1.894, 8.749], [9.696, 3.41, 12.181], [2.049, 4.614, 12.199], [4.33, 3.815, 10.383], [9.167, 1.038, 21.656], [5.244, 9.874, 22.357], [7.226, 6.994, 20.908], [3.97, 2.732, 23.555], [5.443, 6.195, 22.044], [2.947, 3.191, 19.132], [9.518, 7.914, 21.069], [3.005, 5.198, 19.524], [4.773, 6.118, 20.032], [7.556, 2.033, 15.331], [8.158, 9.903, 19.334], [2.863, 7.757, 23.301], [5.524, 9.621, 20.352], [1.075, 4.408, 21.862], [5.337, 2.662, 22.014], [7.797, 0.995, 23.192], [0.406, 6.404, 21.844], [6.332, 0.494, 17.422], [8.179, 1.926, 19.181], [2.409, 1.129, 19.5], [2.623, 4.411, 23.164], [3.424, 9.712, 23.75], [8.877, 3.832, 21.302], [6.549, 4.015, 17.836], [0.005, 2.606, 22.121], [0.179, 3.968, 18.748], [6.042, 8.143, 22.846], [6.892, 5.982, 23.542], [3.829, 4.315, 21.519], [6.357, 4.38, 21.637], [4.483, 7.886, 14.055], [8.757, 9.516, 23.155], [1.169, 8.352, 22.392], [7.864, 5.165, 16.652], [9.325, 0.225, 16.421], [2.408, 6.348, 16.603], [4.485, 8.077, 19.525], [8.018, 7.616, 22.716], [4.034, 2.627, 15.922], [9.166, 2.665, 23.674], [1.514, 0.483, 17.764], [1.492, 2.741, 23.726], [1.593, 6.166, 23.605], [1.147, 0.749, 22.186], [2.964, 9.594, 19.623], [8.04, 7.902, 19.1], [10.06, 8.724, 18.031], [7.433, 9.21, 14.999], [10.254, 9.845, 21.593], [3.897, 7.785, 21.643], [0.489, 10.26, 19.812], [4.6, 3.167, 17.728], [6.181, 0.052, 23.932], [6.448, 0.624, 19.319], [9.41, 4.536, 15.565], [6.703, 5.11, 15.125], [2.693, 8.709, 16.714], [1.557, 8.89, 18.336], [7.461, 3.691, 19.679], [8.864, 4.819, 18.694], [7.929, 4.308, 23.04], [0.659, 7.026, 15.899], [6.46, 0.934, 21.628], [1.037, 5.848, 20.018], [3.93, 5.074, 17.639], [6.691, 2.747, 23.522], [9.322, 6.041, 23.052], [3.847, 0.936, 21.678], [4.048, 6.023, 23.563], [9.741, 0.641, 18.317], [2.722, 1.131, 23.325], [1.418, 5.008, 17.693], [6.682, 3.407, 13.929], [5.875, 9.098, 13.98], [1.817, 1.389, 14.641], [5.216, 0.111, 14.865], [2.767, 7.165, 18.665], [9.714, 2.276, 15.257], [9.395, 8.51, 15.872], [2.336, 5.176, 15.002], [5.685, 2.577, 19.833], [4.047, 1.138, 18.289], [6.936, 0.368, 15.738], [10.21, 2.524, 17.451], [9.156, 5.014, 11.816], [2.736, 3.373, 13.978], [8.229, 7.061, 17.179], [6.168, 8.009, 18.498], [3.48, 0.355, 16.206], [0.632, 2.404, 20.026], [0.349, 5.776, 14.112], [9.861, 7.8, 13.587]]}, "structure_after_r2SCAN": {"cell_angstrom": [10.5, 10.5, 29.0], "elements": "O O O Si O O O Si Si Si O O O O Si O O O O O O O O O O Si Si O O O Si Si O Si O O Si O O O Si Si Si O Si O O Si O O O O O O O O Si O Si O O Si Si O Si O Si Si O Si O O O Hf O O Hf O O Hf O O O Hf O O Hf Hf Hf O O Hf Hf O O O Hf Hf O O O O O O O Hf O Hf Hf Hf O O O O O O O Hf O O Hf O O Hf O Hf O O O Hf Hf O Hf O O O O O O O O Hf Hf O Y Ga O O O Y Y O O O Ga O O Y O O Y O Y O", "tags": "10011101101011011000001010011010111000100000101001110010001011000011011122122111111212222111221121222212211112121222111122112111111121211222212111111111111111111111", "positions_angstrom": [[8.686, 9.605, 11.721], [8.244, 7.063, 5.068], [1.873, 1.411, 6.887], [1.469, 0.319, 13.481], [4.255, 6.058, 11.739], [2.3, 6.299, 10.083], [1.326, 9.439, 7.156], [7.757, 5.721, 11.105], [0.171, 3.124, 9.287], [7.905, 9.722, 8.363], [8.403, 2.692, 12.782], [9.821, 8.393, 6.346], [3.361, 8.983, 11.671], [1.957, 0.665, 11.948], [4.308, 3.884, 6.276], [0.699, 8.996, 11.415], [6.094, 9.322, 12.143], [9.495, 9.501, 8.693], [7.973, 9.884, 5.153], [5.726, 4.216, 5.553], [7.394, 2.097, 5.42], [3.8, 10.243, 7.381], [10.393, 10.401, 13.504], [7.485, 3.846, 7.47], [7.521, 5.649, 9.494], [7.238, 3.66, 5.857], [0.405, 1.994, 6.636], [0.211, 3.504, 13.386], [6.535, 4.792, 11.708], [1.698, 5.361, 7.623], [3.146, 8.354, 13.161], [2.68, 9.256, 8.004], [1.814, 3.412, 9.205], [2.087, 9.773, 11.054], [10.316, 2.693, 10.823], [7.784, 0.582, 7.482], [1.443, 4.853, 6.092], [3.001, 4.612, 5.582], [4.635, 3.611, 12.887], [8.394, 4.509, 5.078], [8.338, 4.94, 8.327], [3.43, 1.327, 7.277], [1.965, 6.646, 8.562], [0.536, 7.417, 8.619], [7.312, 8.909, 11.234], [4.382, 4.26, 7.88], [9.656, 4.359, 9.104], [0.031, 8.687, 7.749], [7.431, 8.528, 7.325], [2.315, 9.849, 9.483], [2.322, 9.522, 13.979], [7.607, 7.287, 11.394], [0.649, 3.451, 6.0], [0.347, 5.81, 5.289], [7.074, 9.487, 9.718], [4.195, 2.248, 6.189], [9.213, 5.822, 5.604], [9.158, 5.789, 7.231], [4.906, 4.592, 11.637], [9.852, 1.128, 5.756], [2.125, 7.111, 12.79], [9.981, 9.113, 12.503], [8.248, 0.815, 5.929], [3.086, 7.684, 7.944], [8.273, 8.459, 5.909], [10.147, 2.132, 8.032], [2.623, 6.019, 11.642], [3.482, 3.443, 9.054], [3.798, 1.894, 8.749], [9.653, 3.435, 12.128], [2.006, 4.667, 12.15], [4.291, 3.868, 10.355], [9.066, 1.163, 21.464], [5.142, 9.999, 22.165], [7.14, 7.106, 20.717], [3.868, 2.857, 23.362], [5.341, 6.32, 21.852], [2.853, 3.306, 18.978], [9.423, 8.038, 20.868], [2.926, 5.318, 19.356], [4.701, 6.25, 19.84], [7.473, 2.148, 15.276], [8.112, 10.024, 19.203], [2.761, 7.882, 23.109], [5.438, 9.736, 20.167], [0.974, 4.533, 21.669], [5.235, 2.787, 21.822], [7.695, 1.12, 23.0], [0.304, 6.529, 21.652], [6.225, 0.581, 17.285], [8.113, 2.054, 18.981], [2.325, 1.234, 19.343], [2.521, 4.536, 22.972], [3.322, 9.837, 23.557], [8.784, 3.955, 21.111], [6.465, 4.132, 17.664], [-0.097, 2.731, 21.929], [0.116, 4.078, 18.552], [5.941, 8.268, 22.654], [6.79, 6.107, 23.35], [3.728, 4.44, 21.327], [6.256, 4.505, 21.445], [4.412, 7.941, 14.02], [8.655, 9.641, 22.963], [1.067, 8.478, 22.199], [7.769, 5.279, 16.484], [9.215, 0.323, 16.285], [2.394, 6.464, 16.441], [4.422, 8.196, 19.31], [7.916, 7.742, 22.524], [3.983, 2.719, 15.775], [9.064, 2.79, 23.482], [1.424, 0.569, 17.592], [1.39, 2.866, 23.534], [1.492, 6.291, 23.413], [1.045, 0.874, 21.994], [2.876, 9.698, 19.45], [8.002, 8.015, 18.921], [9.976, 8.815, 17.883], [7.381, 9.3, 14.887], [10.153, 9.97, 21.401], [3.795, 7.91, 21.451], [0.422, 10.356, 19.639], [4.522, 3.266, 17.585], [6.079, 0.177, 23.74], [6.406, 0.729, 19.168], [9.308, 4.635, 15.399], [6.598, 5.22, 14.965], [2.69, 8.831, 16.579], [1.483, 8.992, 18.167], [7.386, 3.81, 19.488], [8.796, 4.923, 18.508], [7.828, 4.433, 22.848], [0.641, 7.152, 15.76], [6.358, 1.058, 21.436], [0.981, 6.001, 19.846], [3.864, 5.166, 17.473], [6.589, 2.872, 23.33], [9.22, 6.166, 22.86], [3.745, 1.06, 21.486], [3.946, 6.148, 23.371], [9.68, 0.764, 18.163], [2.621, 1.256, 23.133], [1.354, 5.136, 17.527], [6.619, 3.463, 13.844], [5.806, 9.156, 13.917], [1.738, 1.453, 14.573], [5.164, 0.205, 14.728], [2.709, 7.271, 18.474], [9.632, 2.348, 15.12], [9.346, 8.602, 15.723], [2.266, 5.24, 14.885], [5.612, 2.687, 19.637], [3.937, 1.252, 18.124], [6.887, 0.457, 15.622], [10.156, 2.634, 17.269], [9.116, 5.035, 11.77], [2.691, 3.423, 13.918], [8.178, 7.158, 16.999], [6.131, 8.143, 18.317], [3.417, 0.437, 16.082], [0.536, 2.5, 19.836], [0.277, 5.829, 14.026], [9.799, 7.841, 13.464]]}, "run_times": ["melt and quench of 2 cells with the learned potential PET-MAD, 64 runs (164 atoms): 2,831 to 5,038 s each on 4 vCPUs (AMD EPYC, Intel Xeon).", "r²SCAN relaxation, 128 runs (164 atoms): 103 to 878 s each on 16 vCPUs (AMD EPYC, Intel Xeon).", "HSE06 single point, 4 runs (164 atoms): 434 to 702 s each on 16 vCPUs (AMD EPYC, Intel Xeon)."]}